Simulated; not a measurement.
{"formula": "NaMgInBr6", "space_group": "P-31c", "property": "Bader charges", "method": {"name": "r²SCAN+rVV10, with Bader's analysis of the density", "program": "our DFT code", "known_error": "In our tests on over 100 crystals, our DFT code's and VASP's mean charges of an element differed by 0.01 e in the median, and by about 0.3 e at most, in perchlorates, where our DFT code's match a calculation with all the electrons."}, "notes": ["A Bader charge is not an oxidation state: in a salt it's usually smaller, and in an alloy it also counts how the atoms share the space.", "Our own script averages the atoms' charges, and gives any maximum of the density on a bond between two like atoms of a non-metal or metalloid to those atoms.", "The remaining notes are on the crystal's structure and ground state.", "The gap of a halide in r²SCAN+rVV10 is typically 25 to 35% too narrow, by our tests."], "values": {"mean_charges_e": {"Na": 0.88, "Mg": 1.71, "In": 1.55, "Br": -0.69}, "mean_basin_volumes_Å3": {"Na": 9.8, "Mg": 5.9, "In": 15.0, "Br": 37.7}}, "structure": {"cell": {"a": 6.804, "c": 12.859}, "sites": [["Na", "2b", 0, 0, 0], ["Mg", "2c", "1/3", "2/3", 0.25], ["In", "2d", "2/3", "1/3", 0.25], ["Br", "12i", 0.0023, 0.3574, 0.1309]], "relaxed_in": "r²SCAN+rVV10", "starting_structure": "a calculated one from the Alexandria database"}, "ground_state": {"method": "r²SCAN+rVV10", "program": "our DFT code", "energy_above_hull_meV_per_atom": 10, "magnetic_order": "none"}, "run_times": {"this_property": ["Our DFT code, r²SCAN+rVV10 single point with Bader charges (18 atoms, 75 k-points): 40 s on 4 vCPUs (Intel Xeon)."]}}